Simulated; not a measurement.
{"formula": "LaSb5O12", "space_group": "R-3m", "property": "point defect", "of": {"defect": "Sb vacancy", "site": ["Sb", "6c", 0, 0, 0.3476]}, "method": {"name": "r²SCAN supercell at one k-point, searched from several starting structures in PBEsol, corrected for its size, and set against HSE06's band edges", "program": "VASP 6.6.1, with our DFT code for the band edges and the permittivity, and pydefect 0.10.1 for the correction", "known_error": "This sort of defect wasn't checked systematically, but donors' levels deeper than 0.1 eV were 0.4 eV from measured ones on average, and anion vacancies' 0.6 eV, and localised holes were up to 0.8 eV too deep; formation energies were 0.5 eV off for Schottky and Frenkel pairs, nearly all in halides, and a like calculation of neutral oxygen vacancies was 0.8 eV off."}, "notes": ["The remaining notes are on the crystal's structure and ground state.", "The gap in r²SCAN is typically 20 to 30% too narrow, by our tests."], "caution": "Some of these results are doubtful; see the notes after them.", "structure": {"cell": {"a": 7.306, "c": 16.551}, "sites": [["La", "3a", 0, 0, 0], ["Sb", "6c", 0, 0, 0.3476], ["Sb", "9d", 0.5, 0, 0.5], ["O", "18h", 0.1247, 0.8753, 0.1338], ["O", "18h", 0.1316, 0.8684, 0.7167]], "relaxed_in": "r²SCAN", "starting_structure": "a measured one from the Crystallography Open Database"}, "values": {"host_band_gap_eV": 4.7, "stable_charges": [2, 1, 0, -3], "transition_levels": [{"charges": "+2/+1", "above_valence_band_eV": 0.45, "below_conduction_band_eV": 4.25}, {"charges": "+1/0", "above_valence_band_eV": null, "below_conduction_band_eV": null}, {"charges": "0/-3", "above_valence_band_eV": null, "below_conduction_band_eV": null}], "formation_energy_with_fermi_level_at_valence_band_top_eV": {"+2": 3.37, "+1": 3.83, "0": 4.95, "-1": 7.37, "-2": 9.91, "-3": 11.84}, "formation_energy_with_fermi_level_in_mid_gap_eV": 4.79, "growth_for_these_energies": {"favours_the_defect": "most", "chemical_potentials_from_elements_at_0_K_eV": {"Sb": -1.86}, "in_equilibrium_with": ["solid SbO₂ from the Materials Project", "solid LaSb₃O₉ from the Materials Project"]}, "opposite_growth": {"chemical_potentials_from_elements_at_0_K_eV": {"Sb": -0.34}, "in_equilibrium_with": ["solid Sb₂O₃ from the Materials Project", "solid La₃Sb₅O₁₂ from the Materials Project"], "adds_to_formation_energy_eV": 1.52}, "unpaired_electrons": {"+2": 1, "+1": 0, "0": 1, "-3": 0}, "capture_of_a_carrier": {"charge_before": 0, "captures": "electron", "zero_phonon_line_eV": 2.27, "relaxation_energy_eV": 1.13, "mean_phonon_energy_meV": 84, "huang_rhys_factor": null, "classical_barrier_to_nonradiative_capture_eV": 0.29, "emission_peak_if_radiative_eV": 1.14, "emission_width_at_300_K_eV": 0.76}}, "ground_state": {"method": "r²SCAN", "program": "our DFT code", "energy_above_hull_meV_per_atom": 0, "magnetic_order": "none"}, "notes_on_the_results": {"notes": ["Charges from +3 to −3 were calculated, in a supercell of 72 atoms whose images lie 10.1 Å apart. There, at one mean-value k-point, away from Γ, VASP relaxed 24 defect structures with PBEsol, and then, with r²SCAN, the best at each charge that the defect held. A relaxation stops, often at its first step in the second functional, once it is predicted to gain under 4 meV more in the first or 8 meV in the second, and that gain is counted. One that runs out of steps may have up to 50 meV left. The size correction (after Kumagai and Oba) uses a static permittivity of 11.0 to 12.7 by axis. Of two sites it is on the one that is lowest at a charge of +1, by 4.72 eV in PBEsol. Its other charges were started only there, and on another site its levels may differ.", "Aligned by the mean electrostatic potential, HSE06's valence-band top lies 0.54 eV below r²SCAN's, and its conduction-band bottom 0.31 eV above r²SCAN's, whose gap is 3.85 eV with the supercell's settings. These values leave out spin–orbit coupling, which hardly changes the ground state's gap. Unless it is said below, a deep level stays put while those edges move, so its depth changes by that edge's shift.", "The level (+1/0) isn't settled, since if the localised hole comes out too deep, it comes out too near the valence band. The crossing (+1/−1) doesn't depend on that, and lies 1.77 eV above the valence-band top. The level (0/−3) isn't settled, since if the localised hole comes out too deep, it comes out too near the valence band. The crossing (−1/−3) doesn't depend on that, and lies 2.23 eV above the valence-band top.", "At a charge of +1, one O atom nearby moves 1.4 Å, and then has 2 O at 1.44 Å. At a charge of +2, with one unpaired electron and 86% of the atoms' spin on three O, one O atom nearby moves 1.8 Å, into the empty site, and then has 2 O at 1.37 Å. At a charge of −1, one O atom nearby moves 1.2 Å, and then has 1 O at 1.45 Å, while one other O atom moves 0.7 Å. At a charge of −3, its 3 nearest O (at first 1.98 Å away) move about 0.15 Å outwards. At a charge of 0 the defect has the localised hole. It is shared by two O that were already bonded, and hold 47% of its orbital each. Their bond shortens from 1.45 to 1.35 Å. The first O's bond to Sb, of 2.03 Å, lengthens by 0.16 Å.", "At a charge of 0 the defect can capture an electron from the conduction-band bottom, which frees 2.27 eV. The atoms then move, by 3.5 amu^½ Å in mass-weighted distance, and give 1.13 eV to phonons, so the emission peaks at 1.14 eV. Of that relaxation, 0.32 eV is the correction for the cell's size, mostly for the ions' polarisation beyond it. The motion and its forces are only those within the cell. By the forces that set off that motion, the phonons' mean energy is 84 meV, and so the Huang–Rhys factor is 13. That makes the band 0.73 eV wide at half its height in the cold, and 0.76 eV at 300 K. The two states' parabolas cross 0.29 eV up, which is the classical barrier to capture without light. Any error in HSE06's gap passes into these energies. This capture is at the level (0/−1), 2.43 eV above the valence-band top and 2.27 eV below the conduction-band bottom. That isn't among the levels above, since the state at a charge of −1 misses being stable by 0.13 eV where it comes nearest. In that state, one O atom nearby moves 1.2 Å, and then has 1 O at 1.45 Å, while one other O atom moves 0.7 Å. Stiff modes rule the phonons' mean energy, and far softer ones the atoms' motion, so that Huang–Rhys factor can't be trusted. The electron is taken from its band's edge, though by this method it first traps itself in this crystal, by 0.45 eV, which would lower the zero-phonon line by as much. In our tests in GaN, this method's emission peaks were 0.15 to 0.9 eV too low.", "By this method a hole also traps itself in the perfect crystal, by 0.42 eV, so no more than the rest of its depth binds it to the defect.", "These numbers aren't settled, and are only for information. Counted from the valence-band top, the runs put the level (+1/0) at 1.12 eV and the level (0/−3) at 2.30 eV.", "O₂ is taken as no richer than at 1000 K and 1 bar, and all else is at 0 K. With the Fermi level less than 0.75 eV below the conduction-band bottom its energy is below zero, so it would form until it had pushed the Fermi level back.", "The size correction reaches 2.3 eV, so the energy at a charge of −3 is less sure. The level (+2/+1) lies inside r²SCAN's own valence band, and would leave the gap if it moved with that edge to HSE06's. By this method, the last hole at a charge of +2 is bound hardly more deeply, if at all, than one that traps itself in the perfect crystal, which gains 0.42 eV with its self-interaction avoided. So it may belong or pass to the host, and that charge may not be stable. Only the nearest neighbours are listed, so longer bonds may be left out. HSE06 often makes so wide a gap too narrow, by a few tenths of an eV or, in the widest, by over 2 eV, so levels may lie further from one edge or both than is given, and one just inside the true gap may be missed. The edges' error also passes into the formation energies of charged states, and of those with a shallow or localised carrier."]}, "run_times": {"this_property": ["Our DFT code, r²SCAN single point (18 atoms, 50 k-points): 13 s on 4 vCPUs (Intel Xeon).", "Our DFT code, HSE06 single point with band energies (18 atoms, 3×3×3 k-mesh, bands at 5 k-points): 63 s on 16 vCPUs (AMD EPYC).", "Our DFT code, r²SCAN single point with band energies (18 atoms, 80 k-points, bands at 4 k-points): 18 s on 4 vCPUs (Intel Xeon).", "Our DFT code, r²SCAN DFPT Γ-point phonons, permittivity and Born charges with their ground state (18 atoms, 50 k-points, further k-points of its own for the field's response): 37 s on 16 vCPUs (AMD EPYC).", "pydefect, finite-size charge corrections, 39 runs: 2 to 4 s each on 4 vCPUs (AMD EPYC), summing to 1.9 min.", "Its runs, timed or not, include those on the perfect crystal, and any on an element, but not those behind its hull of competing phases."]}}